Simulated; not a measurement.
{"formula": "Fe2Pd9Te", "space_group": "P4/mmm", "property": "altermagnetism and spin splitting", "method": {"name": "r²SCAN", "program": "dft", "known_error": "Its classing of a given order agreed with a second analysis for all 137 antiferromagnets in our tests, so it is as sure as the calculated order and structure."}, "notes": ["These values belong to the calculated collinear order, which may well not be the real one, and another order would have others.", "The values leave out spin–orbit coupling.", "The remaining notes are on the crystal's structure and ground state.", "r²SCAN can give a metal moments that are too large, or that the real one lacks, and can choose the wrong order."], "caution": "The crystal's structure or ground state is in some doubt; see the notes after the results.", "values": {"is_altermagnet": false, "largest_spin_moment_within_a_sphere_μB": 3.6}, "structure": {"cell": {"a": 3.921, "c": 11.861}, "sites": [["Fe", "2g", 0, 0, 0.3405], ["Pd", "1c", 0.5, 0.5, 0], ["Pd", "2e", 0, 0.5, 0.5], ["Pd", "2h", 0.5, 0.5, 0.3406], ["Pd", "4i", 0, 0.5, 0.1823], ["Te", "1a", 0, 0, 0]], "relaxed_in": "r²SCAN", "starting_structure": "a calculated one from the Alexandria database"}, "ground_state": {"method": "r²SCAN", "program": "dft", "energy_above_hull_meV_per_atom": 47, "magnetic_order": "antiferromagnetic", "kind_of_order_is_decided_in_this_method": false}, "notes_on_the_results": {"notes": ["In the calculated order, spins are parallel out to 7.84 Å, and opposed in all of the Fe–Fe pairs at 8.08 Å and in none at 8.71 Å. The real crystal's pattern can be another.", "It isn't an altermagnet, since a translation takes one spin's atoms to the other's, which makes the two spins' bands the same at every k-point. None of the orders that were searched is one.", "The remaining notes are on the crystal's structure and ground state.", "The magnetic order is undecided, since the lowest states are too close to rank with confidence."]}}